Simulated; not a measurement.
{"formula": "RbCeTe2", "space_group": "R-3m", "property": "a calculation that gave no result", "of": {"calculation": "the phonons' Boltzmann equation", "settings": {"functional": "r2SCAN", "temperature": 300, "grain": 100}}, "method": {"name": "the phonons' Boltzmann equation, for the crystal as relaxed in r²SCAN+rVV10", "program": "dft"}, "notes": ["The remaining notes are on the crystal's structure and ground state.", "r²SCAN leaves the 4f electron of trivalent Ce at the Fermi level, which can make an insulator a metal. A partly filled 4f shell has several states in r²SCAN, and a calculation can end in one that is up to 0.1 eV per atom above the lowest.", "r²SCAN+rVV10 can choose the wrong magnetic order, or give one to a crystal that really has none."], "caution": "The crystal's structure or ground state is in some doubt; see the notes after the results.", "structure": {"cell": {"a": 4.672, "c": 25.226}, "sites": [["Rb", "3a", 0, 0, 0], ["Ce", "3b", 0, 0, 0.5], ["Te", "6c", 0, 0, 0.236]], "relaxed_in": "r²SCAN+rVV10", "starting_structure": "a measured one from the Crystallography Open Database"}, "ground_state": {"method": "r²SCAN+rVV10", "program": "dft", "energy_above_hull_meV_per_atom": 0, "magnetic_order": "antiferromagnetic"}, "notes_on_the_results": {"notes": ["The conductivity isn't settled, since in 2 of the first 2 pairs of displaced supercells the electrons settled with other magnetic moments than the crystal's at rest.", "The remaining notes are on the crystal's structure and ground state.", "Beside the open 4f shell of trivalent Ce, the gap in r²SCAN+rVV10 usually opens at the 4f levels, and one of this size was typically a third of HSE06's in our tests."]}, "run_times": {"this_calculation": ["Drawing of randomly displaced supercells: 1 s on 4 vCPUs (AMD EPYC).", "r²SCAN+rVV10 single point, 4 runs (spin-polarised): from 24 min (24 atoms, 2×2×2 k-mesh) to 82 min (40 atoms, 4 k-points) on 16 vCPUs (AMD EPYC), summing to 3.0 h.", "Together these used 48 vCPU-hours."]}}